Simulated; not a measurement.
{"formula": "Cu3Ni(OH)6Br2", "space_group": "R-3m", "property": "relaxed structure and formation energy", "method": {"name": "r²SCAN+U (U = 3 eV on Cu and 2.4 eV on Ni)", "program": "dft", "known_error": "On oxides, oxysalts and halides of mono- and divalent Cu in our tests, each left out of the fit of its elements' energies, it missed measured formation enthalpies by 0.02 eV per atom on average. Its competing phases and elements may have used any of our builds. Put on one zero, their energies agreed within 0.13 meV per atom in nine of ten, but about one magnetic run in fifty ended in another state."}, "notes": ["A learned potential took the relaxation's first steps, and DFT finished it. No distortion of lower symmetry was looked for, except any that an order of spins or orbitals brings, so the crystal may be unstable against one.", "The hull is built from a list of measured and predicted phases of these elements, in the same method. Most of those were relaxed by a learned potential and then loosely by DFT, which in a few left the potential's cell as it was.", "The energies of the metals with a U, and of O₂, F₂ and Cl₂, each have a shift that is fitted to measured formation enthalpies.", "The formation energy leaves out zero-point energy, which matters with so much hydrogen.", "Our list of phases has no other structure of this formula, so none was compared.", "A non-collinear magnetic order, of which none was calculated, may be lower.", "Its gap is called direct or indirect in the zone of the magnetic cell, which is twice as large as the crystal's primitive cell and folds its bands.", "In our tests on ten oxides and oxychlorides of divalent Cu, the gap in r²SCAN with a U missed measured ones by 0.4 eV on average, and was from 1.0 too narrow to 0.4 too wide.", "r²SCAN+U can choose the wrong magnetic order, or give one to a crystal that really has none.", "Where Cu is beyond divalent, the gap and the moments can be false: r²SCAN with a U gave both to LaCuO₃, whose films are paramagnetic metals (Wang et al., arXiv:2504.07369, 2025)."], "caution": "Some of these results are doubtful; see the notes after them.", "values": {"formation_energy_eV_per_atom": -0.969, "energy_above_hull_meV_per_atom": 0, "band_gap_eV": 1.82, "gap_is_direct": false, "least_direct_gap_eV": 1.83, "density_g_per_cm3": 4.3, "volume_Å3_per_atom": 10.96, "magnetic_order": "antiferromagnetic", "kind_of_order_is_decided_in_this_method": false, "net_moment_μB_per_formula_unit": 0.0, "dimensions_of_bonding": 3, "is_polar": false, "nearest_neighbours_Å": {"O–H": 0.97, "Cu–O": 2.0, "Ni–O": 2.1, "H–Br": 2.18}, "neighbours": {"Cu": "4 O at 2.00 Å and 2 Br at 2.85 Å [CuO₄Br₂ octahedron, angles 80 to 100°]", "Ni": "6 O at 2.10 Å [NiO₆ octahedron, angles 76 to 104°]", "O": "1 H at 0.97 Å, 2 Cu at 2.00 Å and 1 Ni at 2.10 Å", "H": "1 O at 0.97 Å, facing 1 Br at 2.18 Å (O–H···Br 162°)", "Br": "3 H at 2.18 Å (bonded to other atoms) and 3 Cu at 2.85 Å"}, "shortest_distances_of_other_pairs_Å": {"Cu–Ni": 3.09, "Cu–Cu": 3.49}, "lowest_mixture_of_other_formulas": [{"formula": "NiBr2·6H2O", "space_group": "C2/m", "share_of_atoms": 0.467, "formation_energy_eV_per_atom": -1.051, "structure_is_by_analogy": true}, {"formula": "CuO", "space_group": "C2/c", "share_of_atoms": 0.267, "formation_energy_eV_per_atom": -0.813, "structure_is_from": "the Materials Project"}, {"formula": "Ni(OH)2", "space_group": "P-3m1", "share_of_atoms": 0.167, "formation_energy_eV_per_atom": -1.164, "structure_is_from": "the Materials Project"}, {"formula": "CuBr2", "space_group": "C2/m", "share_of_atoms": 0.1, "formation_energy_eV_per_atom": -0.459, "structure_is_from": "the Materials Project"}], "energy_above_that_mixture_meV_per_atom": -22}, "structure": {"cell": {"a": 6.976, "c": 14.037}, "sites": [["Cu", "9d", 0.5, 0, 0.5], ["Ni", "3a", 0, 0, 0], ["O", "18h", 0.1231, 0.8769, 0.106], ["H", "18h", 0.1362, 0.8638, 0.5881], ["Br", "6c", 0, 0, 0.3101]], "relaxed_in": "r²SCAN+U (U = 3 eV on Cu and 2.4 eV on Ni)", "before_relaxation": {"source": "a calculated one from the Open Quantum Materials Database", "space_group": "R-3m", "cell": {"a": 6.894, "c": 13.806}, "sites": [["Cu", "9d", 0.5, 0, 0.5], ["Ni", "3a", 0, 0, 0], ["O", "18h", 0.1251, 0.8749, 0.1051], ["H", "18h", 0.1322, 0.8678, 0.5902], ["Br", "6c", 0, 0, 0.3098]]}}, "notes_on_the_results": {"notes": ["Through its 4 O and 2 Br, Cu shares edges with 4 Cu and 2 Ni. Through its 6 O, Ni shares edges with 6 Cu.", "The formation energy is relative to Cu's fitted energy, Ni's fitted energy, O₂'s fitted energy, H₂ molecules and solid Br₂.", "The magnetic order is undecided, since the lowest states are too close to rank with confidence.", "The gap depends on the order: in r²SCAN+U and on the same k-points, another state, with a net moment of 3.0 μB per formula unit, has a gap that is 0.12 eV narrower.", "In its magnetic order, a distortion strains the crystal by up to 0.2% and shifts atoms by up to 0.01 Å, which is averaged out in the structure that is given.", "Occupations of the d shells' natural orbitals, out of 1 for each spin, with U = 3 eV on Cu and 2.4 eV on Ni: Cu, majority 1.00 × 3, 0.99 × 2 and minority 1.00 × 3, 0.99, 0.31; Ni, majority 1.00 × 4, 0.99 and minority 1.00 × 2, 0.99, 0.14, 0.13.", "The electrons with a U may settle in several states, and this is the lowest that a search found in this cell."]}, "run_times": {"relaxation_and_ground_state": ["The learned potential PET-OMat, first guess at the structure, which DFT may not use (18 atoms): 18 s on 4 vCPUs (AMD EPYC).", "r²SCAN+U single point, 11 runs: from 9 s (18 atoms, 50 k-points, light settings) to 46 s (36 atoms, 15 k-points, spin-polarised, light settings) on 4 vCPUs (Intel Xeon), summing to 4.3 min.", "r²SCAN+U single point, 7 runs (spin-polarised): from 6 s (18 atoms, 6×6×6 k-mesh) to 33 s (36 atoms, 108 k-points) on 16 vCPUs, summing to 2.2 min.", "r²SCAN+U search for the lowest filling of the orbitals, 2 runs (spin-polarised, light settings): 62 s (18 atoms, 3×3×3 k-mesh) and 66 s (36 atoms, 9 k-points) on 4 vCPUs (Intel Xeon).", "r²SCAN+U relaxation, 3 runs (spin-polarised): from 17 s (18 atoms, 50 k-points, 7 steps) to 40 s (36 atoms, 25 k-points, 5 steps) on 16 vCPUs (Intel Xeon), summing to 74 s.", "r²SCAN+U single point with band energies, 2 runs (36 atoms, 108 k-points, spin-polarised): 92 s (bands at 21 k-points) and 2.9 min (bands at 73 k-points) on 16 vCPUs (Intel Xeon).", "Together these used 2.5 vCPU-hours."]}}